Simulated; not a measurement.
{"formula": "Hf3Zr3MnSb2", "space_group": "P-62m", "property": "magnetic ground state among collinear orders", "method": {"name": "r²SCAN", "program": "dft", "known_error": "On metals of V to Ni other than oxides and halides in our tests, it told rightly whether a magnet has a net moment or is an antiferromagnet in 82 of 96, made strong magnets' net moments 14% too large on average, and gave moments to 13 of 22 that have no magnetic order. Its competing phases and elements may have used any of our builds. Put on one zero, their energies agreed within 0.13 meV per atom in nine of ten, but about one magnetic run in fifty ended in another state."}, "notes": ["The moments are spins alone, and a site's is that within a sphere whose radius is about 0.4 of its atom's shortest bond.", "The values with spin–orbit coupling rest on a further run, with no atom moved and the spins started along c. All the others leave it out.", "Plain r²SCAN's moments in the antiferromagnetic metals that we tested were about right where the measured ones are large, but 1 to 2 μB too high where those are about 2 μB or less. Plain r²SCAN also gives moments, small or large, to many metals that have no magnetic order."], "caution": "Some of these results are doubtful; see the notes after them.", "structure": {"cell": {"a": 7.686, "c": 3.763}, "sites": [["Hf", "3f", 0.2396, 0, 0], ["Zr", "3g", 0.5997, 0, 0.5], ["Mn", "1b", 0, 0, 0.5], ["Sb", "2c", "1/3", "2/3", 0]], "relaxed_in": "r²SCAN", "starting_structure": "a calculated one from the Open Quantum Materials Database"}, "values": {"magnetic_order": "antiferromagnetic", "kind_of_order_is_decided_in_this_method": true, "net_moment_μB_per_formula_unit": 0.0, "site_moments_μB": {"Hf": [0.05, -0.05], "Zr": [0.05, -0.05, 0.0], "Mn": [2.82, -2.82]}, "with_spin_orbit": {"sizes_of_spin_moments_μB": {"Mn": 2.82}}, "without_it_on_the_same_k_points": {"sizes_of_spin_moments_μB": {"Mn": 2.83}}, "list_of_orders": [{"order": "the ground state's order (spins opposed in none of the Mn–Mn pairs at 3.78 Å and 2/3 at 7.67 Å)", "energy_meV_per_magnetic_atom": -2.4}, {"order": "spins opposed in none of the Mn–Mn pairs at 3.78 Å and 1/3 at 7.67 Å", "energy_meV_per_magnetic_atom": -0.3}, {"order": "parallel spins", "energy_meV_per_magnetic_atom": 0}, {"order": "spins opposed in half of the Mn–Mn pairs at 3.78 Å and none at 7.67 Å", "energy_meV_per_magnetic_atom": 66}, {"order": "spins opposed in all of the Mn–Mn pairs at 3.78 Å and none at 7.67 Å", "energy_meV_per_magnetic_atom": 152}]}, "ground_state": {"method": "r²SCAN", "program": "dft", "energy_above_hull_meV_per_atom": 0}, "notes_on_the_results": {"notes": ["By their coarse meshes of k-points, the list's energies can be several meV off.", "Spins are parallel out to 7.53 Å, and opposed in 2/3 of the Mn–Mn pairs at 7.69 Å and in 2/3 at 8.56 Å. The spins form alternating (100) layers, 6.7 Å apart.", "This is the lowest state found from seven collinear starts. The list's distances and energies, per Mn, are from rougher runs with fewer k-points, on the structure relaxed from parallel spins. With the two compared states relaxed and with the full k-points, this state lies 11.8 meV per Mn below parallel spins. The list leaves out further states, from +179 up."]}}